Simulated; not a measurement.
{"formula": "Cu2PuO2(PO4)2", "space_group": "C2/m", "property": "band gap", "method": {"name": "HSE06, without phonons or spin–orbit coupling", "program": "dft", "known_error": "We have no test on such magnets, and in our tests on four magnetic dioxides of actinides HSE06 missed the measured gap by 0.3 eV on average."}, "notes": ["Whether the gap is direct is judged in the zone of the magnetic cell, which is twice as large as the crystal's primitive cell and folds its bands.", "Excitations within a partly filled d shell can absorb light far below this gap.", "Spin–orbit coupling, which is left out, splits a partly filled f shell, and may change this gap markedly.", "The remaining notes are on the crystal's structure and ground state.", "A partly filled 5f shell has several states in r²SCAN, and a calculation can end in one that is up to 0.1 eV per atom above the lowest, with another gap and another ranking of the magnetic orders.", "r²SCAN puts the filled 5f levels of plutonium too high and the empty ones too low, so the real gap may be much wider than r²SCAN's, as it was by 1.5 to 2 eV in our tests of three dioxides.", "r²SCAN can choose the wrong magnetic order, or give one to a crystal that really has none."], "caution": "The crystal's structure or ground state is in some doubt; see the notes after the results.", "structure": {"cell": {"a": 14.092, "b": 5.779, "c": 5.021, "beta": 106.24}, "sites": [["Cu", "4e", 0.25, 0.25, 0], ["Pu", "2c", 0, 0, 0.5], ["P", "4i", 0.3484, 0, 0.5768], ["O", "4i", 0.0862, 0, 0.8307], ["O", "4i", 0.2794, 0, 0.2711], ["O", "4i", 0.2793, 0, 0.773], ["O", "8j", 0.0909, 0.2807, 0.3713]], "relaxed_in": "r²SCAN", "starting_structure": "a guess, made by putting other elements into another crystal's structure, and relaxing or resizing it with learned potentials"}, "values": {"band_gap_eV": 3.14, "gap_type": "indirect", "least_direct_gap_eV": 3.36, "band_gap_with_spin_orbit_eV": null}, "ground_state": {"method": "r²SCAN", "program": "dft", "energy_above_hull_meV_per_atom": 0, "band_gap_eV": 1.54, "band_gap_with_spin_orbit_eV": 1.52, "magnetic_order": "antiferromagnetic"}, "notes_on_the_results": {"notes": ["HSE06 with spin–orbit coupling isn't set up here for magnets. The change that the coupling makes in r²SCAN would leave a gap of 3.12 eV, but what it does to this partly filled shell there needn't hold in HSE06.", "The remaining notes are on the crystal's structure and ground state.", "The ground state's moments on plutonium are the spins alone, without the orbital moments that spin–orbit coupling brings. The real moments on plutonium, and their order, may be quite different, or they may vanish."]}, "run_times": {"this_property": ["HSE06 single point with band energies, 2 runs (30 atoms, 24 k-points, bands at 5 k-points, spin-polarised): 11 to 36 min each on 16 vCPUs.", "PBEsol+U single point, 2 runs (30 atoms, 9 k-points, spin-polarised): 84 s to 3.1 min each on 4 vCPUs (Intel Xeon).", "PBEsol+U single point (30 atoms, 9 k-points, spin-polarised): 80 s on 16 vCPUs (Intel Xeon).", "PBEsol+U search for the lowest filling of the orbitals (30 atoms, 9 k-points, spin-polarised, light settings): 10 min on 4 vCPUs (Intel Xeon).", "Together these used 14 vCPU-hours."]}}